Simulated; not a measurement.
{"reaction": "Si(iBu)Cl3 → SiHCl3 + Me2C=CH2", "what": "β-Hydride elimination from iBu in trichloro(isobutyl)silane, in the gas", "ligands": {"iBu": "isobutyl"}, "about": "Each species is calculated as one uncharged molecule in vacuum, in its lowest form found, whatever its form in a real solid, liquid or vapour. Molecules are chosen to fill series, and some have never been made.", "series": ["β-Hydride elimination from iBu in M(iBu)Cl3, in the gas", "β-Hydride elimination from X in SiCl3X, in the gas", "β-Hydride elimination from iBu in Si(iBu)Z3, in the gas"], "method": {"program": "The DFT code, in Gaussian basis sets, with all electrons and scalar relativity (X2C).", "structures": "Shapes, conformers and spins were searched with the learned potential OrbMol-v2. The lowest few of each spin were then relaxed in PBE0-D3(BJ), which also gave the harmonic vibrations. That used x2c-TZVPPall on C and H, and the energies' basis on other atoms.", "energies": "Single points on those structures, each with a search for lower electronic states, in x2c-TZVPPall (quadruple zeta from K on) with added diffuse functions, and with no counterpoise correction. Open shells are unrestricted, and so is a singlet where that lowers it. Each species has the spin that is lowest in ωB97M-V, which is the main method. ωB97M(2) is a double hybrid.", "CCSD(T)": "On restricted Hartree–Fock orbitals, in x2c-TZVPPall, plus MP2's change on going to x2c-QZVPPall with added diffuse functions. Hf to Hg instead have cc-pwCVTZ-PP and cc-pwCVQZ-PP, with core potentials. The valence is correlated, with any shells just under it, and the rest is frozen. It isn't extrapolated to a complete basis.", "thermal_terms": "An ideal gas at 1 bar, of rigid rotors with PBE0-D3(BJ)'s unscaled harmonic vibrations. The entropy of modes under about 100 cm⁻¹ is damped by Grimme's formula. Only one conformer counts, so entropies and free energies of floppy molecules are rough. All the methods share these terms, and the spin–orbit shift.", "charges_and_bond_orders": "Intrinsic charges and spin populations come from the DFT code's own form of intrinsic atomic orbitals, and bond orders are Wiberg–Mayer indices in similar orbitals.", "spin_orbit_coupling": "Only degenerate radicals' first-order lowering is counted, from their PBE0 orbitals, or for a free atom from the DFT code's built-in PBE atom."}, "check_against_measurements": "This kind of step is unchecked, as the check had no such case. On 16 measured enthalpies of reductive elimination (of H2, CH4, SiH4 or a halogen, mostly from groups 13 and 14), ωB97M-V is off by a mean of 11 kJ/mol (3.7%), and passes the marks that were set beforehand.", "check_of_the_search": "Of 139 random reactions that were searched again, with 2.5 times the effort and other random starts, 0 of 263 species and 2 of 32 saddles came out over 4 kJ/mol lower. The largest fall in a barrier was 41 kJ/mol (13%). The reaction enthalpies moved by a mean of 0.1 kJ/mol (0.04%). That leaves out 1 whose repeat hadn't ended.", "products_less_reactants": {"enthalpy_at_298_K_kJ_per_mol": {"ωB97M-V": 128.0, "PBE0-D3(BJ)": 135.8, "r²SCAN-D4": 126.0, "ωB97M(2)": 128.3, "CCSD(T)": 123.2}, "agreement": "The 5 values agree on its sign. They span 13 kJ/mol, or 10% of ωB97M-V's.", "its_parts_kJ_per_mol": {"ωB97M-V electronic energy": 143.1, "spin–orbit shift": 0.0, "PBE0-D3(BJ) zero-point energy": -16.0, "heating to 298 K": 0.9}, "PBE0-D3(BJ)_entropy_at_298_K_J_per_mol_K": 165, "ωB97M-V_Gibbs_energy_at_1_bar_kJ_per_mol": {"298 K": 79, "500 K": 43, "700 K": 8}, "D3(BJ)_dispersion's_part_of_PBE0's_value_kJ_per_mol": 18.0}, "barrier": {"path": "One step, in the reactant's spin, in which a hydrogen moves from the ligand's β carbon to the centre, through a four-membered ring. No other mechanism was searched, and one may be faster.", "search": "It's the lowest found in 16 tries with the learned potential OrbMol-v2, refined in PBE0-D3(BJ). Only the potential's own saddle, which lies close by, was followed downhill to both sides.", "check_against_measurements": "This reaction counts as unchecked, as the check had too few cases like it. A check on 9 measured activation energies (of β-hydride elimination from alkyls of B, Al and Ga, and of the decay of SiH4, Si2H6 and GeH4) missed its marks, as only 5 gave a saddle in PBE0. With ωB97M-V added for such saddles, 9 of the same cases give one, and ωB97M-V is off by a mean of 10 kJ/mol (6.3%), and most on Si2H6, whose saddle lies under its products. Its changes between like molecules are 83% off, and too few are clear for a verdict.", "from_the_separate_reactants_to_the_saddle_without_tunnelling": {"enthalpy_at_298_K_kJ_per_mol": {"ωB97M-V": 285.4, "PBE0-D3(BJ)": 276.5, "r²SCAN-D4": 267.0, "ωB97M(2)": 293.3, "CCSD(T)": 296.3}, "agreement": "The 5 values agree on its sign. They span 29 kJ/mol, or 10% of ωB97M-V's.", "its_parts_kJ_per_mol": {"ωB97M-V electronic energy": 299.1, "spin–orbit shift": 0.0, "PBE0-D3(BJ) zero-point energy": -13.2, "heating to 298 K": -0.5}, "PBE0-D3(BJ)_entropy_at_298_K_J_per_mol_K": -11, "ωB97M-V_Gibbs_energy_at_1_bar_kJ_per_mol": {"298 K": 289, "500 K": 290, "700 K": 292}, "D3(BJ)_dispersion's_part_of_PBE0's_value_kJ_per_mol": -3.7}, "saddle_in_PBE0-D3(BJ)": {"imaginary_wavenumber_cm⁻¹": 373, "breaking": [{"bond": "C–H", "length_Å": 1.969, "order": 0.09}, {"bond": "Si–C", "length_Å": 2.029, "order": 0.51}], "forming": [{"bond": "Si–H", "length_Å": 1.54, "order": 0.64}], "moving_hydrogen's_intrinsic_charge_e": -0.2, "centre's_intrinsic_charge_e": 1.04, "atoms_Å": "Si 0.000 0.000 0.000; C 0.859 -2.363 2.032; C 0.962 -2.127 0.574; C 2.290 -2.282 -0.066; C -0.193 -2.008 -0.210; H 1.717 -1.967 2.572; H -0.063 -1.958 2.446; H 0.841 -3.452 2.169; H 1.265 -0.202 0.855; H 2.322 -1.822 -1.052; H 2.449 -3.361 -0.190; H 3.091 -1.889 0.556; H -1.152 -2.240 0.242; H -0.115 -2.181 -1.278; Cl -0.910 0.719 1.750; Cl -1.758 0.319 -1.186; Cl 1.268 0.843 -1.446"}}, "rates": {"method": "Transition-state theory for this one path, with no tunnelling or recrossing. It's capped where the step or its reverse would outrun the collisions of hard spheres 5 Å across. It's the forward rate alone, in the high-pressure limit, so a small molecule at a reactor's pressure can be far slower, and a surface far faster. The rates aren't checked against measurements, and an error of 10 kJ/mol changes one 8-fold at 300 °C. The methods share their entropies, whose error can be tenfold too, and isn't in the spread.", "200 °C": {"log10_of_the_rate_per_s": {"ωB97M-V": -19.0, "PBE0-D3(BJ)": -18.0, "r²SCAN-D4": -17.0, "ωB97M(2)": -19.9, "CCSD(T)": -20.2}, "spread_across_methods_in_powers_of_ten": 3.2, "in_ωB97M-V": {"set_by": "the saddle", "ΔH_kJ_per_mol": 285, "log10_of_the_prefactor_of_exp(−ΔH/RT)_per_s": 12.5}}, "300 °C": {"log10_of_the_rate_per_s": {"ωB97M-V": -13.4, "PBE0-D3(BJ)": -12.6, "r²SCAN-D4": -11.8, "ωB97M(2)": -14.2, "CCSD(T)": -14.4}, "spread_across_methods_in_powers_of_ten": 2.7, "in_ωB97M-V": {"set_by": "the saddle", "ΔH_kJ_per_mol": 285, "log10_of_the_prefactor_of_exp(−ΔH/RT)_per_s": 12.6}}, "400 °C": {"log10_of_the_rate_per_s": {"ωB97M-V": -9.5, "PBE0-D3(BJ)": -8.8, "r²SCAN-D4": -8.1, "ωB97M(2)": -10.1, "CCSD(T)": -10.3}, "spread_across_methods_in_powers_of_ten": 2.3, "in_ωB97M-V": {"set_by": "the saddle", "ΔH_kJ_per_mol": 285, "log10_of_the_prefactor_of_exp(−ΔH/RT)_per_s": 12.6}}}, "species": [{"species": "Si(iBu)Cl3", "name": "trichloro(isobutyl)silane", "formula": "C4H9Cl3Si", "spin": "singlet", "starts_relaxed": {"by the learned potential": 24, "by DFT, until clearly higher": 1}, "in_PBE0-D3(BJ)": {"bonds_to_the_centre": [{"ligand": "iBu", "count": 1, "distances_Å": {"Si–C": 1.853}, "bond_order": 0.87, "relaxed_force_constant_N_per_m": 293, "ligand's_intrinsic_charge_e": -0.22}, {"ligand": "Cl", "count": 3, "distances_Å": {"Si–Cl": 2.043}, "bond_order": 0.89, "relaxed_force_constant_N_per_m": 282, "ligand's_intrinsic_charge_e": -0.31}], "angles_degrees": {"C–Si–Cl": [109, 111, 113], "Cl–Si–Cl": [107, 108]}, "centre's_charge_e": {"intrinsic": 1.14, "Bader": 2.89}, "dipole_moment_D": 2.33, "highest_filled_level_eV": -8.81, "orbital_gap_eV": 8.43, "zero_point_energy_kJ_per_mol": 336.2, "entropy_at_298_K_J_per_mol_K": 439, "strongest_harmonic_infrared_bands_[cm⁻¹,km/mol]": [[576, 127], [594, 175], [746, 50], [764, 51], [3125, 58]], "atoms_Å": "Si 0.000 0.000 0.000; C 2.095 -1.734 1.945; C 2.324 -1.676 0.442; C 3.058 -2.919 -0.041; C 1.019 -1.509 -0.341; H 3.037 -1.901 2.470; H 1.662 -0.809 2.330; H 1.417 -2.551 2.205; H 2.953 -0.805 0.228; H 3.250 -2.878 -1.115; H 2.468 -3.818 0.160; H 4.017 -3.029 0.470; H 0.363 -2.373 -0.179; H 1.229 -1.483 -1.416; Cl -1.183 -0.202 1.653; Cl -1.237 0.358 -1.586; Cl 1.182 1.645 0.267"}}, {"species": "SiHCl3", "name": "trichlorosilane (TCS)", "formula": "HCl3Si", "spin": "singlet", "starts_relaxed": {"by the learned potential": 16, "by DFT, until clearly higher": 3}, "in_PBE0-D3(BJ)": {"bonds_to_the_centre": [{"ligand": "H", "count": 1, "distances_Å": {"Si–H": 1.468}, "bond_order": 0.87, "relaxed_force_constant_N_per_m": 304, "ligand's_intrinsic_charge_e": -0.12}, {"ligand": "Cl", "count": 3, "distances_Å": {"Si–Cl": 2.03}, "bond_order": 0.91, "relaxed_force_constant_N_per_m": 300, "ligand's_intrinsic_charge_e": -0.3}], "angles_degrees": {"Cl–Si–Cl": [109, 110], "Cl–Si–H": [109]}, "centre's_charge_e": {"intrinsic": 1.02, "Bader": 2.89}, "dipole_moment_D": 0.8, "highest_filled_level_eV": -9.41, "orbital_gap_eV": 8.99, "zero_point_energy_kJ_per_mol": 37.0, "entropy_at_298_K_J_per_mol_K": 315, "strongest_harmonic_infrared_bands_[cm⁻¹,km/mol]": [[248, 6], [493, 23], [600, 275], [796, 242], [2303, 48]], "atoms_Å": "Si 0.000 0.000 0.000; H 1.067 -0.808 -0.602; Cl 0.618 1.927 0.159; Cl -0.438 -0.725 1.845; Cl -1.654 -0.085 -1.173"}}, {"species": "Me2C=CH2", "name": "isobutene", "formula": "C4H8", "smiles": "C=C(C)C", "spin": "singlet"}], "run_times": ["search over shapes, conformers and spins, with the learned potential OrbMol-v2, 3 runs (5 to 17 atoms): 18 to 55 s each on 4 vCPUs (AMD EPYC, Intel Xeon).", "PBE0-D3(BJ) relaxations and vibrations, in the DFT code (17 atoms): 116 s on 8 vCPUs (AMD EPYC).", "single points in four functionals, with PBE0's charges and bond orders, in the DFT code, 2 runs (17 atoms): 111 to 113 s each on 8 vCPUs (AMD EPYC).", "PBE0-D3(BJ) relaxations and vibrations, in the DFT code, 2 runs (5 to 12 atoms): 16 to 60 s each on 4 vCPUs (AMD EPYC).", "single points in four functionals, with PBE0's charges and bond orders, in the DFT code, 2 runs (5 to 12 atoms): 18 to 53 s each on 4 vCPUs (AMD EPYC).", "CCSD(T) in a triple-zeta basis, and MP2 in a quadruple-zeta one, in the DFT code, 2 runs (17 atoms): 361 to 381 s each on 16 vCPUs (AMD EPYC, Intel Xeon).", "CCSD(T) in a triple-zeta basis, and MP2 in a quadruple-zeta one, in the DFT code, 2 runs (5 to 12 atoms): 10 to 16 s each on 8 vCPUs (AMD EPYC).", "search for the saddle point, with the learned potential OrbMol-v2 (17 atoms): 180 s on 4 vCPUs (AMD EPYC).", "PBE0-D3(BJ) saddle search and vibrations, in the DFT code (17 atoms): 122 s on 8 vCPUs (AMD EPYC)."]}